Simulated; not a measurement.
{"material": "amorphous Sn₅₅Ga₃₅Zn₁₀ oxide", "family": "amorphous oxide semiconductors", "design": {"base": "Sn", "second": "Zn", "second_percent": 10, "third": "Ga", "third_percent": 35, "fourth": null, "fourth_percent": 0}, "nominal_atomic_percent": {"Ga": 12.84, "O": 63.3, "Sn": 20.18, "Zn": 3.67}, "method": "The learned potential PET-MAD-S 1.6 cooled 6 melts of about 99 atoms (starting temperature 3300 to 4000 K) at 74 to 87 K/ps, with its pressure corrected to DFT's, to 45% of their starting temperature, and then to 300 K in a few ps. r²SCAN+rVV10 then relaxed each glass's atoms and volume at 0 K. Springs kept the hot anions from pairing. So fast a quench leaves more disorder than a real glass has, and the composition may really crystallise or unmix. VASP then calculated the cells in r²SCAN+rVV10 at one k-point, without spin. A cell counts as relaxed if no force is over 0.15 eV/Å. A learned potential proposes how the ions follow a strain or a field, and directions in which it slides are pinned. That can leave one cell's modulus a fifth too high. The moduli are Voigt's averages, an upper bound. Neighbours are counted within 1.32 times the cation's usual distance to its three nearest anions, and their means are over the cations. The mean bond length averages each kind of bond's median. The formation energy is from the elements' crystals and molecules, whose runs had their own cutoff and k-meshes, with no correction. The electrons' responses are plain r²SCAN's. ε∞ is from our DFT code, by perturbation theory on a 3×3×3 mesh, with the cells as VASP had relaxed them. The ions' part of κ is VASP's, with Born charges from a finite field at one k-point. The spectrum is VASP's, of independent electrons on a 3×3×3 mesh, with the empty bands raised by HSE06's shift. Tauc's line is fitted where α is 30,000 to 200,000 per cm, and no gap is given where it ends well below the cells' lowest transitions. The index is at 633 nm, from our DFT code's ε∞, with that spectrum's dispersion.", "check_against_measurements": {"summary": "Against measurements on dense films and bulk glasses of oxides and oxynitrides, this method's mean error, and its root-mean-square error in a change, were: density 1% low and 5% (45 cases); Young's modulus 18% low and 21% (29 cases); index 1% high and 3% (34 cases); dielectric constant κ 3% low and 37% (76 cases); Tauc gap 13% low and 23% (31 cases, and 1 with no value). Over amorphous materials of all sorts, they were 1% high and 2% for 50 bond lengths, and 1% high and 13% for 53 coordination numbers. No formation energy or thermal conductivity was compared. Those cases had ε∞ from VASP's finite field at one k-point, so the index and κ with our DFT code's ε∞ haven't been compared with measurements.", "properties": {"density": {"bar": "met", "least_change_taken_as_resolved": "12%"}, "Young's modulus": {"bar": "missed, with an error in a change of 21% (23% among films), against a bar of 11% and 64% for predicting no change", "least_change_taken_as_resolved": "26%"}, "refractive index": {"bar": "missed, with an error in a change of 4.1% among films, against a bar of 3.5% and 19% for predicting no change", "least_change_taken_as_resolved": "7%"}, "dielectric constant κ": {"bar": "missed, with an error in a change of 37% (45% among films), against a bar of 15% and 90% for predicting no change", "least_change_taken_as_resolved": "57%"}, "mean bond length": {"bar": "missed, with an error in a change of 2.7% among films, against a bar of 2% and 22% for predicting no change", "least_change_taken_as_resolved": "4%"}, "mean coordination number": {"bar": "missed, with an error in a change of 13% (15% among films), against a bar of 10% and 69% for predicting no change", "least_change_taken_as_resolved": "17%"}}}, "density_g_per_cm3": {"mean": 6.182, "standard_error": 0.039, "cells": 6}, "youngs_modulus_gpa": {"mean": 132.836, "standard_error": 4.956, "cells": 6}, "refractive_index": {"mean": 2.073, "standard_error": 0.003, "cells": 4}, "static_dielectric_constant": {"mean": 13.815, "standard_error": 0.407, "cells": 4}, "mean_coordination": {"mean": 5.317, "standard_error": 0.048, "cells": 6}, "mean_bond_length_angstrom": {"mean": 2.009, "standard_error": 0.003, "cells": 6}, "formation_energy_ev_per_atom": {"mean": -1.816, "standard_error": 0.006, "cells": 6}, "reuss_lower_bound_on_youngs_modulus_gpa": 124.38, "neighbours": {"Ga": {"O": {"number": 4.645, "median_distance_angstrom": 1.898}}, "O": {"Ga": {"number": 0.939, "median_distance_angstrom": 1.898}, "Sn": {"number": 1.87, "median_distance_angstrom": 2.066}, "Zn": {"number": 0.274, "median_distance_angstrom": 2.005}}, "Sn": {"O": {"number": 5.858, "median_distance_angstrom": 2.066}}, "Zn": {"O": {"number": 4.682, "median_distance_angstrom": 2.005}}}, "notes_on_the_results": {"remarks": ["HSE06's highest filled and lowest empty levels at Γ, which may be a defect's, lie 2.56, 2.53, 2.44, 2.42 eV apart in the cells. It puts the six levels on each side of the gap 1.16 eV further apart, on average, than r²SCAN does.", "No Tauc gap is given, since the fitted line ends below the cells' lowest transitions.", "The cells' own indices are 2.065, 2.074, 2.075, 2.077, and those cells' mean density is 6.147 g/cm³."]}, "run_times": ["r²SCAN response to a field in our DFT code, 4 runs (98 to 101 atoms): 26 to 27 s each on one H100."]}